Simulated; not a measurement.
{"formula": "PuRh2Au", "space_group": "P4/mmm", "property": "Bader charges", "method": {"name": "r²SCAN, with Bader's analysis of the density", "program": "our DFT code", "known_error": "In our tests on over 100 crystals, our DFT code's and VASP's mean charges of an element differed by 0.01 e in the median, and by about 0.3 e at most, in perchlorates, where our DFT code's match a calculation with all the electrons."}, "notes": ["A Bader charge is not an oxidation state: in a salt it's usually smaller, and in an alloy it also counts how the atoms share the space.", "Our own script averages the atoms' charges, and gives any maximum of the density on a bond between two like atoms of a non-metal or metalloid to those atoms.", "Electrons between the atoms, as in an electride, count as an atom's unless the density has a maximum there.", "The values leave out spin–orbit coupling.", "The remaining notes are on the crystal's structure and ground state.", "A partly filled 5f shell has several states in r²SCAN, and a calculation can end in one that is up to 0.1 eV per atom above the lowest, with another gap and another ranking of the magnetic orders. In our tests, r²SCAN's volumes for metals with moments on plutonium ran from 6% too small to 10% too large.", "The ground state's moments on plutonium are the spins alone, without the orbital moments that spin–orbit coupling brings. The real moments on plutonium, and their order, may be quite different, and in many such metals they vanish.", "DFT can miss strong correlation in the 5f bands of plutonium, so the real states at the Fermi level may be quite different.", "r²SCAN can give a metal moments that are too large, or that the real one lacks, and can choose the wrong order."], "values": {"mean_charges_e": {"Pu": 1.41, "Rh": -0.4, "Au": -0.61}, "mean_basin_volumes_Å3": {"Pu": 17.0, "Rh": 16.7, "Au": 18.8}}, "structure": {"cell": {"a": 4.232, "c": 3.867}, "sites": [["Pu", "1a", 0, 0, 0], ["Rh", "2e", 0, 0.5, 0.5], ["Au", "1c", 0.5, 0.5, 0]], "relaxed_in": "r²SCAN", "starting_structure": "a calculated one from the Alexandria database"}, "ground_state": {"method": "r²SCAN", "program": "our DFT code", "energy_above_hull_meV_per_atom": 0, "magnetic_order": "ferromagnetic"}, "run_times": {"this_property": ["Our DFT code, r²SCAN single point with Bader charges (4 atoms, 2,904 k-points, spin-polarised): 2.8 min on 4 vCPUs (Intel Xeon)."]}}